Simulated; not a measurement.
{"formula": "Ba2MnReO6", "space_group": "Fm-3m", "property": "relaxed structure and formation energy", "method": {"name": "r²SCAN+U (U = 1.7 eV on Mn)", "program": "dft", "known_error": "On oxides and halides with a U in our tests, it missed measured formation enthalpies by 0.03 eV per atom and volumes by 1% on average. Its competing phases and elements may have used any of our builds. Put on one zero, their energies agreed within 0.13 meV per atom in nine of ten, but about one magnetic run in fifty ended in another state."}, "notes": ["A learned potential took the relaxation's first steps, and DFT finished it. No distortion of lower symmetry was looked for, except any that an order of spins or orbitals brings, so the crystal may be unstable against one.", "The values with spin–orbit coupling rest on a further run, with no atom moved and the spins started along c. All the others leave it out.", "The hull is built from a list of measured and predicted phases of these elements, in the same method. Most of those were relaxed by a learned potential and then loosely by DFT, which in a few left the potential's cell as it was.", "The energies of the metals with a U, and of O₂, F₂ and Cl₂, each have a shift that is fitted to measured formation enthalpies.", "The states at the Fermi level are averaged over about 0.1 eV.", "The formation energy is relative to bcc Ba, Mn's fitted energy, hcp Re and O₂'s fitted energy.", "Our list of phases has no other structure of this formula, so none was compared.", "The magnetic orders were compared without spin–orbit coupling, which is strong on Re, and can change which is lowest.", "r²SCAN+U can choose the wrong magnetic order, or give one to a crystal that really has none."], "caution": "Some of these results are doubtful; see the notes after them.", "values": {"formation_energy_eV_per_atom": -2.597, "energy_above_hull_meV_per_atom": 0, "band_gap_eV": 0.0, "states_at_fermi_level_per_eV_per_atom": 0.33, "unenhanced_sommerfeld_coefficient_mJ_per_K2_per_mol_of_atoms": 0.79, "density_g_per_cm3": 7.42, "volume_Å3_per_atom": 13.7, "magnetic_order": "ferrimagnetic", "kind_of_order_is_decided_in_this_method": true, "net_moment_μB_per_formula_unit": 4.0, "formation_energy_with_spin_orbit_eV_per_atom": -2.593, "band_gap_with_spin_orbit_eV": 0.0, "states_at_fermi_level_with_spin_orbit_per_eV_per_atom": 0.3, "dimensions_of_bonding": 3, "is_polar": false, "nearest_neighbours_Å": {"Re–O": 1.92, "Mn–O": 2.17, "Ba–O": 2.9}, "neighbours": {"Ba": "12 O at 2.90 Å [BaO₁₂ cuboctahedron]", "Mn": "6 O at 2.17 Å [MnO₆ octahedron]", "Re": "6 O at 1.92 Å [ReO₆ octahedron]", "O": "1 Re at 1.92 Å, 1 Mn at 2.17 Å (Re–O–Mn 180°) and 4 Ba at 2.90 Å"}, "shortest_distances_of_other_pairs_Å": {"Ba–Mn": 3.54, "Ba–Re": 3.54}, "lowest_mixture_of_other_formulas": [{"formula": "Ba4MnRe2O12", "space_group": "R-3m", "share_of_atoms": 0.814, "formation_energy_eV_per_atom": -2.657, "structure_is_from": "OQMD"}, {"formula": "BaMn2O3", "space_group": "Immm", "share_of_atoms": 0.171, "formation_energy_eV_per_atom": -2.311, "structure_is_from": "the Materials Project"}, {"formula": "Re", "share_of_atoms": 0.014}], "energy_above_that_mixture_meV_per_atom": -37}, "measured": ["The measured magnetic order is ferrimagnetic, at low temperature (quoted by Park et al., Journal of Magnetics, 2007).", "The measured Curie temperature is 110 K (quoted by Bocarsly et al., Chemistry of Materials, 2017).", "A real order can be non-collinear, or repeat over a longer distance than any of the few arrangements that are calculated.", "Measured: saturation moment per atom 0.391 μB."], "structure": {"cell": {"a": 8.183}, "sites": [["Ba", "8c", 0.25, 0.25, 0.25], ["Mn", "4a", 0, 0, 0], ["Re", "4b", 0.5, 0.5, 0.5], ["O", "24e", 0.2652, 0, 0]], "relaxed_in": "r²SCAN+U (U = 1.7 eV on Mn)", "before_relaxation": {"source": "a calculated one from the Materials Project", "space_group": "Fm-3m", "cell": {"a": 8.289}, "sites": [["Ba", "8c", 0.25, 0.25, 0.25], ["Mn", "4a", 0, 0, 0], ["Re", "4b", 0.5, 0.5, 0.5], ["O", "24e", 0.2649, 0, 0]]}}, "notes_on_the_results": {"notes": ["Through its 12 O, Ba shares faces with 6 Ba, 4 Mn and 4 Re, and corners with 12 Ba. Through its 6 O, Mn shares faces with 8 Ba, and corners with 6 Re. Through its 6 O, Re shares faces with 8 Ba, and corners with 6 Mn.", "The relaxed crystal is itself among the listed phases, one from the Materials Project, and the Materials Project or the COD lists a sample in its space group.", "Occupations of the d shells' natural orbitals, out of 1 for each spin, with U = 1.7 eV on Mn: Mn, majority 0.99 × 5 and minority 0.09 × 2, 0.05 × 3.", "The electrons with a U may settle in several states, and this is the lowest that a search found in this cell.", "The crystal comes out as a metal with its U, which suits insulators: a U favours moments, and an order of charges or orbitals that would open a gap can be missed."]}, "run_times": {"relaxation_and_ground_state": ["r²SCAN+U single point, 24 runs (spin-polarised): from 5 s (10 atoms, 4×4×4 k-mesh) to 22 s (20 atoms, 108 k-points, light settings) on 4 vCPUs (AMD EPYC), summing to 4.0 min.", "r²SCAN+U single point (40 atoms, 54 k-points, spin-polarised, light settings): 15 s on 16 vCPUs (AMD EPYC).", "r²SCAN+U search for the lowest filling of the orbitals, 2 runs (10 atoms, 16 k-points, spin-polarised, light settings): 3 to 52 s each on 4 vCPUs (AMD EPYC).", "r²SCAN+U relaxation, 5 runs (spin-polarised): from 8 s (10 atoms, 7×7×7 k-mesh, 4 steps) to 19 s (20 atoms, 150 k-points, 7 steps) on 16 vCPUs (AMD EPYC), summing to 58 s.", "r²SCAN+U single point (20 atoms, 108 k-points, spin-polarised, light settings): 98 s on 4 vCPUs (AMD EPYC).", "r²SCAN+U single point with band energies (10 atoms, 9×9×9 k-mesh, bands at 72 k-points, spin-polarised): 10 s on 16 vCPUs (AMD EPYC).", "r²SCAN+U single point with band energies (10 atoms, 9×9×9 k-mesh, bands at 6 k-points, spin-polarised): 14 s on 4 vCPUs (AMD EPYC).", "r²SCAN+U single point with density of states (10 atoms, 5×5×5 k-mesh, 10×10×10 k-mesh for the density of states, spin-polarised): 15 s on 4 vCPUs (AMD EPYC).", "r²SCAN+U+SOC single point with density of states (10 atoms, 5×5×5 k-mesh, 10×10×10 k-mesh for the density of states): 36 s on 16 vCPUs (AMD EPYC).", "Together these used 60 vCPU-minutes."]}}